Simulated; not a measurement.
{"material": "amorphous Si₆₄B₃₀Ge₆ oxide", "nominal_atomic_percent": {"B": 10.53, "Ge": 2.11, "O": 64.91, "Si": 22.46}, "how_its_cells_were_made": "The learned potential PET-MAD-S 1.6 cooled 6 melts of about 98 atoms (starting temperature 4400 to 4500 K) at 120 K/ps, with its pressure corrected to DFT's, to 45% of their starting temperature, and then to 300 K in a few ps. VASP, in r²SCAN+rVV10 without spin, then relaxed each glass's atoms and volume at 0 K. Springs kept the hot anions from pairing. So fast a quench leaves more disorder than a real glass has, and the composition may really crystallise or unmix.", "cell": "Number 2 of 6. One cell's values scatter about the glass's.", "atoms_in_the_cell": {"B": 10, "Ge": 2, "O": 63, "Si": 22}, "structure": {"method": "A learned potential's quench, last relaxed in r²SCAN+rVV10 by our DFT code.", "cubic_cell_side_angstrom": 11.473, "positions_angstrom": {"B": [[6.14, 1.83, 5.47], [11.07, 9.12, 6.82], [2.64, 5.98, 10.63], [7.68, 2.33, 8.47], [9.13, 6.99, 8.97], [7.44, 7.89, 1.36], [1.3, 0.09, 0.55], [7.71, 6.63, 10.87], [6.34, 8.42, 6.05], [11.32, 7.97, 9.04]], "Ge": [[5.86, 1.53, 10.57], [0.41, 6.06, 1.18]], "O": [[0.46, 6.83, 8.25], [7.27, 3.33, 7.61], [6.67, 8.59, 2.22], [3.31, 8.85, 5.51], [2.42, 6.17, 6.64], [2.61, 11.42, 0.92], [10.8, 4.92, 0.48], [8.22, 5.54, 0.03], [9.81, 9.84, 1.11], [6.48, 9.78, 6.12], [6.97, 7.51, 0.14], [4.65, 0.29, 10.54], [0.27, 0.09, 1.45], [9.28, 6.71, 7.63], [4.13, 8.57, 3.0], [5.75, 10.54, 3.61], [6.92, 0.75, 5.18], [2.49, 2.07, 6.27], [3.15, 4.82, 10.13], [9.03, 2.69, 5.79], [9.57, 0.58, 11.15], [4.96, 3.03, 10.71], [3.69, 6.4, 4.4], [6.93, 7.56, 6.92], [11.46, 1.41, 5.94], [10.15, 7.46, 9.72], [9.69, 4.44, 9.62], [1.92, 5.96, 0.34], [0.89, 8.45, 6.31], [1.82, 10.9, 6.24], [0.97, 0.23, 10.7], [6.59, 3.08, 5.12], [4.9, 10.21, 1.1], [9.01, 2.11, 8.68], [4.11, 4.2, 6.0], [6.74, 1.54, 9.08], [2.44, 2.3, 10.24], [3.95, 3.02, 8.28], [9.18, 0.92, 1.97], [5.0, 1.68, 6.19], [1.97, 4.51, 4.62], [2.98, 7.11, 9.95], [5.68, 7.87, 4.99], [10.34, 9.69, 5.86], [8.73, 7.58, 1.75], [0.39, 5.61, 2.87], [6.98, 1.33, 0.41], [1.27, 0.89, 8.24], [8.92, 3.11, 0.33], [11.38, 2.51, 9.76], [11.02, 3.72, 4.64], [3.19, 9.61, 10.6], [0.81, 8.55, 9.92], [2.71, 9.08, 8.1], [11.34, 7.7, 1.2], [10.89, 3.54, 7.37], [0.08, 6.11, 5.52], [8.83, 7.62, 5.18], [10.39, 8.76, 3.42], [8.29, 10.11, 4.3], [10.84, 9.03, 8.09], [7.98, 5.23, 5.88], [7.89, 6.82, 9.54]], "Si": [[8.58, 1.56, 0.57], [1.38, 0.96, 6.65], [3.1, 5.31, 5.42], [3.83, 10.76, 0.04], [5.36, 9.49, 2.44], [10.62, 2.81, 5.92], [2.29, 9.41, 6.59], [10.17, 11.4, 1.07], [3.89, 2.75, 6.7], [2.39, 8.59, 9.66], [9.43, 9.04, 4.68], [0.92, 6.74, 6.75], [1.15, 1.49, 9.72], [10.08, 8.45, 1.86], [10.25, 3.15, 8.82], [7.75, 3.65, 6.08], [9.43, 4.52, 11.23], [6.85, 10.67, 4.8], [8.24, 6.74, 6.41], [0.46, 5.01, 4.35], [4.17, 7.93, 4.47], [3.62, 3.32, 9.84]]}}, "density": {"method": "The volume that VASP's r²SCAN+rVV10 gave after the learned potential's quench.", "known_error": "It was 4% from the measured density (root mean square) in 45 oxide glasses and dense films.", "caution": "Some of these results are doubtful; see the notes after them.", "g_per_cm3": 2.07, "notes_on_the_results": {"caution": ["In this cell, 11% of the volume lies over 2.2 Å from any atom, where another cell of this glass has 3%. Such holes can put the density, the conductivity and the dielectric constants far under a dense film's."]}}, "thermal_conductivity": {"method": "Calculated by the harmonic theory of Allen and Feldman, in r²SCAN+rVV10 without spin, by our plane-wave PAW DFT code. That relaxed the cell's atoms again at its volume, to 0.003 eV/Å, and found its force constants by perturbation theory, at 500 eV and Γ. They were interpolated to 4×4×4 wavevectors, with the long-ranged forces of the Born charges. A mode's diffusivity sums its couplings to the others by the heat flux, and we gave that sum's delta function a Gaussian's standard deviation of 1.7 meV, which is four spacings of the lower half of the modes. The modes have Bose–Einstein statistics, and the structure is frozen at every temperature. Anharmonicity, the long free paths of sound waves, any electrons' heat and a film's interfaces are left out.", "known_error": "It usually reads low, and it failed its check on films. For about 55 bulk oxide glasses at room temperature, it gave a median 0.8 of the measured value, and 0.65 to 1.1 for eight in ten. About a quarter of those were measured as diffusivities, which we multiplied by our own heat capacities. For 19 oxide and nitride films the median was 0.8 too, but that range was 0.5 to 1.6, and it predicted the changes between one laboratory's films no better than assuming none. In–Zn and In–Ga–Zn oxides read 0.45 to 0.75, and no oxide of Hf or Zr could be checked. Other temperatures are nearly unchecked, and the cold values can be much lower still, as Si₃N₄'s was at 100 K.", "at_300_k_w_per_m_k": 0.711, "along_x_y_and_z_at_300_k_w_per_m_k": [0.711, 0.813, 0.608], "by_temperature_w_per_m_k": {"100 K": 0.382, "150 K": 0.511, "200 K": 0.599, "250 K": 0.662, "300 K": 0.711, "400 K": 0.78, "500 K": 0.827, "600 K": 0.858}}, "dielectric_response": {"method": "Perturbation theory in r²SCAN+rVV10 by our DFT code, on a shifted 2×2×2 mesh, with the ions' part from the harmonic modes at Γ. One soft mode can dominate that part in a cell.", "known_error": "These weren't themselves checked against measurements. In 356 oxide cells both constants were a median 2% above those of a method in VASP, whose static constant erred by about 25% against measured oxides. That one was 1.6 to 1.8 times too high for five of nine films with much La or Zr, and only 0.4 to 0.6 of the four highest measured constants, those of Nb₂O₅, SrTa₂O₆, LaLuO₃ and a bismuth borate.", "electronic_dielectric_constant": 2.06, "static_dielectric_constant": 3.51, "mean_born_charges_e": {"B": 2.18, "Ge": 3.32, "O": -1.56, "Si": 3.18}}, "run_times": ["r²SCAN+rVV10 relaxation, perturbation theory with a field and Allen–Feldman sums in our DFT code (97 atoms): 441 s on 16 vCPUs (AMD EPYC)."]}